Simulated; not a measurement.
{"formula": "Na3PaTi2Te6", "space_group": "C2/m", "property": "band gap", "method": {"name": "HSE06, without phonons or spin–orbit coupling", "program": "dft", "known_error": "We have no test on such magnets, and in our tests on four magnetic dioxides of actinides HSE06 missed the measured gap by 0.3 eV on average."}, "notes": ["The least direct gap is taken within one spin.", "HSE06's band edges were sought on its k-mesh, at points where the ground state's bands lie at or near their edges, and where its own levels pointed to a narrower gap. So a place that symmetry doesn't fix is usually taken from those bands, and is only rough.", "HSE06 can hold up moments and open a false gap in a compound that is really a metal, as many with one d electron or a mixed valence are.", "HSE06 with spin–orbit coupling isn't set up here for magnets.", "Spin–orbit coupling, which is left out, splits a partly filled f shell, and may change this gap markedly.", "Coordinates of k are in the reciprocal axes of the conventional cell.", "The remaining notes are on the crystal's structure and ground state.", "Few compounds of Pa have been made, so a missing competing phase is likelier than usual.", "A partly filled 5f shell has several states in r²SCAN, and a calculation can end in one that is up to 0.1 eV per atom above the lowest, with another gap and another ranking of the magnetic orders. In our tests, r²SCAN's volumes for metals with moments on uranium, plutonium or americium ran from 6% too small to 15% too large.", "The ground state's moments on protactinium are the spins alone, without the orbital moments that spin–orbit coupling brings. The real moments on protactinium, and their order, may be quite different, and in many such metals they vanish.", "DFT can miss strong correlation in the 5f bands of protactinium, so the real states at the Fermi level may be quite different.", "r²SCAN+rVV10 can give a metal moments that are too large, or that the real one lacks, and can choose the wrong order."], "caution": "The crystal's structure or ground state is in some doubt; see the notes after the results.", "structure": {"cell": {"a": 7.174, "b": 12.439, "c": 7.922, "beta": 107.51}, "sites": [["Na", "2a", 0, 0, 0], ["Na", "4g", 0, 0.3438, 0], ["Pa", "2d", 0, 0.5, 0.5], ["Ti", "4h", 0, 0.1795, 0.5], ["Te", "4i", 0.2186, 0, 0.7156], ["Te", "8j", 0.2458, 0.1736, 0.2695]], "relaxed_in": "r²SCAN+rVV10", "starting_structure": "a calculated one from the Alexandria database"}, "values": {"band_gap_eV": 0.69, "gap_type": "indirect", "valence_top_at": "zone-boundary point k = (0.5, 0.5, 0)", "conduction_bottom_at": "near k = (0, 0.57, 0)", "least_direct_gap_eV": 0.89, "least_direct_gap_at": "near k = (0, 0.61, 0)", "band_gap_with_spin_orbit_eV": null}, "ground_state": {"method": "r²SCAN+rVV10", "program": "dft", "energy_above_hull_meV_per_atom": 15, "band_gap_eV": 0.0, "band_gap_with_spin_orbit_eV": 0.0, "magnetic_order": "ferromagnetic", "kind_of_order_is_decided_in_this_method": false}, "notes_on_the_results": {"notes": ["Both edges belong to the majority spin.", "The structure was relaxed as a metal's, since r²SCAN+rVV10 leaves it no gap.", "The remaining notes are on the crystal's structure and ground state.", "The magnetic order is undecided, since the lowest states are too close to rank with confidence.", "The ground state's bands, in r²SCAN+rVV10, touch or overlap only slightly, and that functional can close a real gap."]}, "run_times": {"this_property": ["HSE06 single point with band energies, 3 runs (12 atoms, 48 k-points, spin-polarised): from 14 min (bands at 9 k-points) to 46 min (bands at 8 k-points) on 16 vCPUs, summing to 85 min.", "HSE06 single point with band energies (12 atoms, 48 k-points, bands at 8 k-points, spin-polarised): 8.3 min on 32 vCPUs (Intel Xeon).", "PBEsol+U single point, 2 runs (12 atoms, 8 k-points, spin-polarised): 23 s to 3.3 min each on 4 vCPUs (Intel Xeon).", "PBEsol+U search for the lowest filling of the orbitals (12 atoms, 8 k-points, spin-polarised, light settings): 2.2 min on 4 vCPUs (Intel Xeon).", "Together these used 27 vCPU-hours."]}}